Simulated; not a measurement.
{"formula": "FePdOTe", "space_group": "P4/nmm", "property": "band gap", "method": {"name": "HSE06, without phonons or spin–orbit coupling", "program": "dft", "known_error": "In our tests HSE06 left no gap in two magnets that are measured to have one of about 1 eV or more."}, "notes": ["The calculation keeps the crystal's symmetry, so it could miss a gap that needs orbitals or charges to order, or atoms to pair.", "Spin–orbit coupling, which is left out, can open a gap in a partly filled 4d or 5d shell.", "The remaining notes are on the crystal's structure and ground state.", "r²SCAN can give a metal moments that are too large, or that the real one lacks, and can choose the wrong order."], "values": {"band_gap_eV": 0.0}, "structure": {"origin_choice": 2, "cell": {"a": 3.864, "c": 9.054}, "sites": [["Fe", "2c", 0.25, 0.25, 0.0644], ["Pd", "2c", 0.25, 0.25, 0.3532], ["O", "2a", 0.75, 0.25, 0], ["Te", "2c", 0.25, 0.25, 0.657]], "relaxed_in": "r²SCAN", "starting_structure": "a calculated one from the Open Quantum Materials Database"}, "ground_state": {"method": "r²SCAN", "program": "dft", "energy_above_hull_meV_per_atom": 183, "band_gap_eV": 0.0, "band_gap_with_spin_orbit_eV": 0.0, "magnetic_order": "antiferromagnetic"}, "run_times": {"this_property": ["HSE06 single point with band energies (16 atoms, 75 k-points, bands at 12 k-points, spin-polarised): 86 s on 16 vCPUs (AMD EPYC).", "HSE06 single point with band energies (16 atoms, 75 k-points, bands at 12 k-points, spin-polarised): 83 s on 32 vCPUs (AMD EPYC).", "PBEsol+U single point, 2 runs (16 atoms, 8 k-points, spin-polarised): 8 to 10 s each on 4 vCPUs (AMD EPYC).", "PBEsol+U search for the lowest filling of the orbitals (16 atoms, 8 k-points, spin-polarised, light settings): 49 s on 4 vCPUs (AMD EPYC).", "Together these used 72 vCPU-minutes."]}}